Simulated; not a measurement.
{"formula": "Gd", "space_group": "P6_3/mmc", "property": "relaxed structure and ground state", "method": {"name": "rVV10", "program": "VASP 6.6.1", "in_general": "The crystal is relaxed with density functional theory in VASP, a plane-wave PAW code, using rVV10, a nonlocal van der Waals functional, with spin. DFT starts from a learned potential's guess (PET-MAD or PET-OMat) where that lies near the starting structure, and from the starting structure too where the guess goes far. A few collinear magnetic orders are tried wherever a moment survives, and the relaxation keeps the starting symmetry unless such an order lowers it. All this is at 0 K, for perfectly ordered crystals, without zero-point energy, spin–orbit coupling or a Hubbard U. VASP gives the energies, forces and stresses, and our own optimiser moves the atoms and the cell, with the stress corrected for the finite cutoff."}, "structure": {"cell": {"a": 3.611, "c": 5.765}, "sites": [["Gd", "2c", "1/3", "2/3", 0.25]], "relaxed_in": "rVV10", "starting_structure": "a measured one from the Crystallography Open Database", "before_relaxation": {"space_group": "P6_3/mmc", "cell": {"a": 3.636, "c": 5.783}, "sites": [["Gd", "2c", "1/3", "2/3", 0.25]]}}, "values": {"volume_Å3_per_atom": 32.55, "density_g_per_cm3": 8.02, "formation_energy_eV_per_atom": 0.0, "band_gap_eV": 0.0, "magnetic_order": "antiferromagnetic", "net_spin_moment_μB_per_formula_unit": 0.0, "largest_atomic_spin_moment_μB": 7.2}, "measured": ["Measured at an unlisted temperature: a = 3.636 Å and c = 5.783 Å (Spedding et al., Acta Crystallographica, 1956; COD 9010991). The relaxed volume is 1.7% smaller."], "notes_on_the_results": {"notes": ["Relaxed Gd: space group P6_3/mmc, 2 atoms in the primitive cell, 32.55 Å³ per atom, 8.02 g/cm³", "Neighbours: Gd has 12 Gd (6 at 3.56 and 6 at 3.61 Å) [anticuboctahedron].", "Formation energy: 0.000 eV per atom, from hcp Gd (space group P6_3/mmc, antiferromagnetic in rVV10, unlike the real metal).", "Magnetism: antiferromagnetic, with no net moment. Spins are opposed in all of the Gd–Gd pairs at 3.56 Å and in none at 3.61 Å. The spins form alternating (001) layers, 2.9 Å apart. The moments within atomic spheres, whose radii are about 0.4 of each atom's shortest bond and so grow with it, are Gd ±7.20 μB.", "This is the lowest state found from seven collinear starts. On the structure relaxed from parallel spins, rougher runs with fewer k-points give the states these energies in meV per Gd, by the share of Gd–Gd pairs that are opposed: this order (all at 3.58 Å, none at 3.63 Å and all at 5.10 Å), −13.9; 1/3 at 3.58 Å, 2/3 at 3.63 Å and all at 5.10 Å, −1.2; parallel, 0; half at 3.58 Å, 2/3 at 3.63 Å and half at 5.10 Å, +0.3. With each relaxed and with the full k-points, this state lies 16.3 meV per Gd below parallel spins. The list leaves out further states, from +1.9 up.", "Band gap (rVV10): none, so it is a metal. The density of states at the Fermi level, averaged over about 0.1 eV, is 1.53 per eV per atom."]}, "run_times": {"this_calculation": ["VASP, rVV10 single point, 12 runs (spin-polarised, light settings): from 27 s (2 atoms, 100 k-points) to 7.6 min (8 atoms, 252 k-points) on 16 vCPUs, summing to 25 min.", "The learned potential PET-OMat, finite-difference Hessian to precondition DFT's relaxation, 3 runs (2 atoms): 8 to 12 s each on 4 vCPUs (AMD EPYC), summing to 30 s.", "VASP, rVV10 relaxation, 3 runs (2 atoms, spin-polarised): from 3.4 min to 7.6 min (both of those: 2,025 k-points, 3 steps) on 16 vCPUs, summing to 16 min.", "VASP, rVV10 single point with band energies (2 atoms, 2,025 k-points, bands at 155 k-points, spin-polarised): 2.3 min on 16 vCPUs (AMD EPYC).", "Together these used 12 vCPU-hours."]}}